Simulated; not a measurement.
{"material": "amorphous La₃₃Ta₂₉Ti₂₀Ge₁₈ oxide", "nominal_atomic_percent": {"Ge": 6.04, "La": 11.07, "O": 66.44, "Ta": 9.73, "Ti": 6.71}, "how_its_cells_were_made": "The learned potential PET-MAD-S 1.6 cooled 6 melts of about 99 atoms (starting temperature 3900 to 4300 K) at 85 to 96 K/ps, with its pressure corrected to DFT's, to 45% of their starting temperature, and then to 300 K in a few ps. VASP, in r²SCAN+rVV10 without spin, then relaxed each glass's atoms and volume at 0 K. Springs kept the hot anions from pairing. So fast a quench leaves more disorder than a real glass has, and the composition may really crystallise or unmix.", "cells": 6, "density": {"method": "The volume that VASP's r²SCAN+rVV10 gave after the learned potential's quench.", "known_error": "It was 4% from the measured density (root mean square) in 45 oxide glasses and dense films.", "g_per_cm3": 6.13}, "thermal_conductivity": {"method": "Calculated by the harmonic theory of Allen and Feldman, in r²SCAN+rVV10 without spin, by our plane-wave PAW DFT code. That relaxed each cell's atoms again at its volume, to 0.003 eV/Å, and found its force constants by perturbation theory, at 500 eV and Γ. They were interpolated to 4×4×4 wavevectors, with the long-ranged forces of the Born charges. A mode's diffusivity sums its couplings to the others by the heat flux, and we gave that sum's delta function a Gaussian's standard deviation of 1 to 1.1 meV, which is four spacings of the lower half of the modes. The modes have Bose–Einstein statistics, and the structure is frozen at every temperature. Anharmonicity, the long free paths of sound waves, any electrons' heat and a film's interfaces are left out.", "known_error": "It usually reads low, and it failed its check on films. For about 55 bulk oxide glasses at room temperature, it gave a median 0.8 of the measured value, and 0.65 to 1.1 for eight in ten. About a quarter of those were measured as diffusivities, which we multiplied by our own heat capacities. For 19 oxide and nitride films the median was 0.8 too, but that range was 0.5 to 1.6, and it predicted the changes between one laboratory's films no better than assuming none. In–Zn and In–Ga–Zn oxides read 0.45 to 0.75, and no oxide of Hf or Zr could be checked. Other temperatures are nearly unchecked, and the cold values can be much lower still, as Si₃N₄'s was at 100 K.", "numerical_tests": "In tests on three to fourteen oxide cells each, other k-points, a higher cutoff or HSE06 moved the value at 300 K by under 2%. Twice the atoms moved Al₂O₃'s by 2%, and SiO₂'s by −1 ± 8%. VASP's force constants, with our own sum, agreed within 3% in two cells.", "cautions": ["Some of these results are doubtful; see the notes after them."], "at_300_k_w_per_m_k": 0.705, "its_standard_error_over_the_cells": 0.01, "by_cell_at_300_k_w_per_m_k": {"1": 0.711, "2": 0.76, "3": 0.684, "4": 0.665, "5": 0.705, "6": 0.705}, "thermal_diffusivity_at_300_k_mm2_per_s": 0.313, "by_temperature_w_per_m_k": {"100 K": 0.376, "150 K": 0.502, "200 K": 0.593, "250 K": 0.658, "300 K": 0.705, "400 K": 0.765, "500 K": 0.799, "600 K": 0.82}, "notes_on_the_results": {"cautions": ["In cells 1 and 4, some interpolated modes away from Γ are imaginary, and are left out."]}}, "minimum_thermal_conductivity": {"method": "Cahill and Pohl's formula, for comparison, with the speeds of sound from Voigt's averages of VASP's r²SCAN+rVV10 elastic constants. For those a learned potential proposed how the ions follow a strain.", "known_error": "For about 75 oxides and nitrides, the value at 300 K was a median 1.0 times the measured one, and 0.7 to 1.6 for eight in ten. Such cells' Young's moduli average about a fifth under the measured ones, so the speeds are probably a tenth low.", "longitudinal_and_transverse_speeds_km_per_s": [4.36, 2.23], "at_300_k_w_per_m_k": 0.78, "at_high_temperature_w_per_m_k": 0.85}, "thermodynamics": {"method": "Our harmonic sums over the same r²SCAN+rVV10 modes of our DFT code, at constant volume.", "known_error": "They weren't checked against measurements. They leave out anharmonicity, expansion, the glass transition and the configurational entropy.", "heat_capacity_j_per_g_k": {"100 K": 0.164, "150 K": 0.238, "200 K": 0.294, "250 K": 0.336, "300 K": 0.368, "400 K": 0.409, "500 K": 0.433, "600 K": 0.448}, "vibrational_entropy_at_300_k_j_per_k_and_mole_of_atoms": 21.1, "zero_point_energy_mev_per_atom": 68.0}, "vibrations": {"method": "Our sums over the same harmonic r²SCAN+rVV10 modes and Allen–Feldman diffusivities of our DFT code, with the cells pooled. A participation ratio is 1 where all atoms share a mode's energy equally.", "known_error": "They weren't checked against measurements. In four cells of various glasses, VASP's wavenumbers agreed within about 5 cm⁻¹ (root mean square). So small a cell describes the lowest band poorly, and overstates a localised mode's participation ratio.", "columns": ["per cent of the modes", "their mean diffusivity in mm²/s", "per cent of the conductivity at 300 K", "their mean participation ratio at Γ", "per cent of the infrared intensity at Γ, by the Born charges of every cell"], "by_wavenumber_per_cm": {"0 to 50": [2.7, 0.717, 8.3, 0.2, 0.3], "50 to 100": [9.0, 0.447, 16.7, 0.23, 1.1], "100 to 150": [9.6, 0.36, 14.3, 0.31, 2.4], "150 to 200": [9.3, 0.297, 11.0, 0.41, 4.1], "200 to 250": [8.7, 0.27, 9.0, 0.42, 7.0], "250 to 300": [8.0, 0.27, 8.0, 0.4, 7.7], "300 to 350": [7.9, 0.282, 7.7, 0.38, 9.2], "350 to 400": [6.8, 0.274, 6.1, 0.35, 8.0], "400 to 450": [5.9, 0.254, 4.5, 0.31, 6.4], "450 to 500": [4.8, 0.239, 3.2, 0.25, 6.7], "500 to 550": [3.9, 0.207, 2.1, 0.19, 6.0], "550 to 600": [3.5, 0.206, 1.7, 0.18, 8.5], "600 to 650": [3.7, 0.247, 1.9, 0.18, 10.2], "650 to 700": [3.3, 0.261, 1.6, 0.19, 7.7], "700 to 750": [3.5, 0.26, 1.6, 0.2, 6.4], "750 to 800": [3.3, 0.251, 1.2, 0.2, 3.3], "800 to 850": [2.9, 0.169, 0.7, 0.15, 2.3], "850 to 900": [2.1, 0.111, 0.3, 0.09, 1.6], "900 to 950": [1.0, 0.072, 0.1, 0.06, 0.9], "950 to 1000": [0.2, 0.062, 0.0, 0.04, 0.3]}}, "dielectric_response": {"method": "Perturbation theory in r²SCAN+rVV10 by our DFT code, on a shifted 2×2×2 mesh, with the ions' part from the harmonic modes at Γ. One soft mode can dominate that part in a cell, so these are medians over every cell.", "known_error": "These weren't themselves checked against measurements. In 356 oxide cells both constants were a median 2% above those of a method in VASP, whose static constant erred by about 25% against measured oxides. That one was 1.6 to 1.8 times too high for five of nine films with much La or Zr, and only 0.4 to 0.6 of the four highest measured constants, those of Nb₂O₅, SrTa₂O₆, LaLuO₃ and a bismuth borate.", "electronic_dielectric_constant": 4.17, "static_dielectric_constant": 20.4, "mean_born_charges_e": {"Ge": 3.65, "La": 4.31, "O": -2.36, "Ta": 5.78, "Ti": 4.5}}, "run_times": ["r²SCAN+rVV10 relaxation, perturbation theory with a field and Allen–Feldman sums in our DFT code, 6 runs (96 to 104 atoms): 589 to 823 s each on 16 vCPUs (AMD EPYC)."]}